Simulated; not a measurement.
{"formula": "Zn2Mo3O8", "space_group": "P6_3mc", "property": "Seebeck coefficient against doping and temperature", "of": {"carriers": "electrons"}, "method": {"name": "Boltzmann equation at a constant relaxation time, on r²SCAN+U's bands with spin–orbit coupling", "program": "The DFT code and BoltzTraP2 26.3.1", "known_error": "In our only tests with gaps over 1 eV in r²SCAN, on three oxides and TiCoSb, whose gaps reach 2.2 eV, it fell short of all 14 measured coefficients, typically by a third. Our checks add no k-points between the lines that a note describes, so a value can occasionally be off by several times what they show, above all where many bands cross near an edge, as in a supercell."}, "notes": ["Each mass is that of one parabolic band with as many electrons and the same conductivity or Seebeck coefficient.", "The values without an axis are for grains of all orientations side by side.", "While one sign of carrier conducts, the coefficient depends on how the relaxation time changes with energy, and not on its length. The second set of values has scattering in proportion to the density of states, which in doped crystals missed measurements by more, nearly always falling short, and sometimes had the wrong sign.", "Doping only moves the Fermi level in the static crystal's bands, which is crude at 10²¹ per cm³. Phonon drag and polarons are left out, and whether the crystal can be so doped or so heated isn't calculated.", "The remaining notes are on the crystal's structure and ground state.", "In our tests on oxides, the gap in r²SCAN with a U missed measured ones by 0.5 eV on average, and was about as often too wide as too narrow.", "A U works against bonds between atoms of Mo or W, and favours moments in their place: in our tests with r²SCAN, it removed the pairs of MoO₂'s measured structure, and took the real La₂Mo₂O₇ from 9 to 67 meV per atom above the hull. This crystal has such bonds, so its energy above the hull is probably too high."], "caution": "Some of these results are doubtful; see the notes after them.", "structure": {"cell": {"a": 5.773, "c": 9.91}, "sites": [["Zn", "2b", "1/3", "2/3", 0], ["Zn", "2b", "1/3", "2/3", 0.4318], ["Mo", "6c", 0.1454, 0.8546, 0.6982], ["O", "2a", 0, 0, 0.0554], ["O", "2b", "1/3", "2/3", 0.8039], ["O", "6c", 0.1669, 0.8331, 0.3146], ["O", "6c", 0.4882, 0.5118, 0.5831]], "relaxed_in": "r²SCAN+U (U = 2.7 eV on Mo)", "starting_structure": "a measured one from the Crystallography Open Database"}, "values": {"net_doping_per_cm3": [1e+18, 1e+19, 1e+20, 1e+21], "seebeck_coefficient_microvolt_per_K": {"300 K": [-810, -612, -413, -213], "600 K": [-833, -635, -436, -234], "900 K": [-852, -653, -454, -254]}, "seebeck_coefficient_with_scattering_by_density_of_states_microvolt_per_K": {"300 K": [-803, -604, -406, -211], "600 K": [-842, -644, -445, -245], "900 K": [-863, -665, -466, -266]}, "seebeck_coefficient_by_axis_microvolt_per_K": {"a": {"300 K": [-810, -611, -413, -213], "600 K": [-836, -637, -438, -237], "900 K": [-856, -658, -459, -259]}, "c": {"300 K": [-810, -612, -413, -211], "600 K": [-825, -626, -428, null], "900 K": [null, null, null, null]}}, "conductivity_over_relaxation_time_1e18_per_ohm_m_s": {"300 K": [0.0032, 0.032, 0.32, 3.0], "600 K": [0.0021, 0.021, 0.21, 2.0], "900 K": [0.0016, 0.016, 0.16, 1.5]}, "conductivity_over_relaxation_time_by_axis_1e18_per_ohm_m_s": {"a": {"300 K": [0.0037, 0.037, 0.37, 3.5], "600 K": [0.0025, 0.025, 0.25, 2.4], "900 K": [0.0019, 0.019, 0.19, 1.8]}, "c": {"300 K": [0.002, 0.02, 0.2, 1.9], "600 K": [0.0013, 0.013, 0.13, null], "900 K": [null, null, null, null]}}, "fermi_level_above_the_conduction_band_bottom_eV": {"300 K": [-0.2, -0.14, -0.08, -0.01], "600 K": [-0.43, -0.31, -0.19, -0.07], "900 K": [-0.68, -0.5, -0.32, -0.14]}, "conductivity_mass_in_electron_masses": {"300 K": [8.9, 8.9, 8.9, 9.4], "600 K": [13, 13, 13, 14], "900 K": [18, 18, 18, 19]}, "seebeck_mass_in_electron_masses": {"300 K": [12, 12, 12, 11], "600 K": [6.9, 6.9, 6.9, 6.4], "900 K": [5.3, 5.3, 5.3, 5.0]}, "highest_power_factor_over_relaxation_time_1e10_W_per_m_K2_s": {"300 K": 14, "600 K": 11, "900 K": 9.7}, "doping_at_that_power_factor_per_cm3": {"300 K": 1e+21, "600 K": 1e+21, "900 K": 1e+21}, "seebeck_coefficient_at_that_power_factor_microvolt_per_K": {"300 K": -213, "600 K": -234, "900 K": -254}, "gap_of_these_bands_eV": 2.39}, "ground_state": {"method": "r²SCAN+U", "program": "dft", "energy_above_hull_meV_per_atom": 94, "magnetic_order": "none"}, "notes_on_the_results": {"notes": ["The electrons are so heavy that they may hop rather than move in bands, which the calculation assumes.", "The bands have a gap of 2.39 eV, against a gap of 2.40 eV without spin–orbit coupling.", "Within 0.3 eV of their bottom, the conduction bands have minima at M (3 valleys), at L (3 valleys, 0.02 eV higher), at K (2 valleys, with one spin, 0.20 eV higher), at H (2 valleys, with one spin, 0.21 eV higher) and further off at other points. Valleys with a barrier of under 15 meV between them count as one. Where the coupling parts the spins, a valley that is named for a point may lie beside it. Where two bands cross, the interpolation can make the crossing look like a valley.", "The sums count the calculated bands' states within 1.2 eV of the band edges, with BoltzTraP2's limit on the Fermi function's argument (fd._FD_XMAX) set to 60. For the second set, our script finds the mean squared velocity at each energy in bins of 0.005 meV, on up to eight randomly shifted k-meshes.", "BoltzTraP2 interpolated the bands from 72 k-points that symmetry leaves distinct, and misses further points near the edges by about 3 meV. The crystal's lattice planes lie up to 9.9 Å apart, so each k-point near a band edge was put on a line of 16 across the zone, at right angles to those planes. As a check, the sums were repeated with lines of half as many, and with a Fourier series that is smoother from one line to the next, each time with other random shifts. That changes the given tables of Seebeck coefficients and conductivities by 5% or less, with a coefficient's size taken as at least 86 μV/K and at most 500. Any that it changes by over 5%, or doesn't give, is null, as is an axis's coefficient wherever its conductivity is. So is any mass or power factor that rests on one, or itself changes by over 10%, or whose best doping isn't settled.", "The highest power factor is sought among the dopings of 10¹⁷ to 10²¹ per cm³ that give the coefficient the carriers' own sign, and leave the Fermi level within 0.5 eV of the gap. At 300, 600 and 900 K it is still rising at one of those limits."]}, "run_times": {"this_property": ["r²SCAN+U+SOC single point with band energies, 3 runs (26 atoms, 48 k-points): from 1.8 min (bands at 24 k-points) to 3.6 min (bands at 54 k-points) on 16 vCPUs, summing to 7.7 min.", "BoltzTraP2, band interpolation and Boltzmann transport, 3 runs (26 atoms, 34 bands): from 39 s (40 irreducible k-points) to 49 s (72 irreducible k-points) on 4 vCPUs (AMD EPYC), summing to 2.1 min.", "BoltzTraP2, band interpolation and search for valleys (26 atoms, 34 bands, 24 irreducible k-points): 3 s on 4 vCPUs (AMD EPYC).", "Together these used 2.2 vCPU-hours."]}}